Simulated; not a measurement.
{"formula": "SrAs4", "space_group": "P4_12_12", "property": "relaxed structure and formation energy", "method": {"name": "r²SCAN+rVV10", "program": "dft"}, "notes": ["A learned potential took the relaxation's first steps, and DFT finished it. No distortion of lower symmetry was looked for, except any that an order of spins or orbitals brings, so the crystal may be unstable against one.", "The hull is built from a list of measured and predicted phases of these elements, in the same method. Most of those were relaxed by a learned potential and then loosely by DFT, which in a few left the potential's cell as it was.", "A label such as As1 counts that element's sites, in the structure's order.", "The formation energy is relative to fcc Sr (ferromagnetic in r²SCAN+rVV10, unlike the real metal; the moments lower that metal by about 8 meV per Sr atom) and grey As.", "Our list of phases has no other structure of this formula, so none was compared."], "caution": "Some of these results are doubtful; see the notes after them.", "values": {"formation_energy_eV_per_atom": -0.485, "energy_above_hull_meV_per_atom": 112, "cohesive_energy_eV_per_atom": 3.32, "band_gap_eV": 1.09, "gap_is_direct": false, "least_direct_gap_eV": 1.17, "density_g_per_cm3": 4.36, "volume_Å3_per_atom": 29.48, "magnetic_order": "none", "dimensions_of_bonding": 3, "is_polar": false, "nearest_neighbours_Å": {"As–As": 2.42, "Sr–As": 3.07}, "neighbours": {"Sr": "6 As (2 at 3.07, 2 at 3.08 and 2 at 3.35 Å) [SrAs₆ octahedron, angles 82 to 95°]", "As1": "2 As at 2.42 and 2.43 Å (109° apart) and 2 Sr at 3.07 and 3.08 Å", "As2": "3 As (1 at 2.42, 1 at 2.43 and 1 at 2.54 Å) and 1 Sr at 3.35 Å"}, "lowest_mixture_of_other_formulas": [{"formula": "SrAs3", "space_group": "C2/m", "share_of_atoms": 0.8, "formation_energy_eV_per_atom": -0.746, "structure_is_from": "the Materials Project"}, {"formula": "As", "share_of_atoms": 0.2}], "energy_above_that_mixture_meV_per_atom": 112}, "structure": {"cell": {"a": 5.865, "c": 17.14}, "sites": [["Sr", "4a", 0.2235, 0.2235, 0], ["As", "8b", 0.0233, 0.0776, 0.6203], ["As", "8b", 0.0984, 0.6811, 0.8013]], "relaxed_in": "r²SCAN+rVV10", "before_relaxation": {"source": "a guess, made by putting other elements into another crystal's structure, and relaxing or resizing it with learned potentials", "space_group": "P4_12_12", "cell": {"a": 5.899, "c": 17.218}, "sites": [["Sr", "4a", 0.209, 0.209, 0], ["As", "8b", 0.0224, 0.0847, 0.6256], ["As", "8b", 0.1008, 0.6792, 0.8016]]}}, "notes_on_the_results": {"notes": ["Through its 6 As, Sr shares corners with 4 Sr (Sr–As–Sr 116°).", "No moments survive from a start with parallel spins.", "The band gap is indirect, from a point near k = (0.28, 0.28, 0.08) to a point near k = (0.12, 0.1, 0). At their nearest, the two edges' k-points lie 0.26 Å⁻¹ apart. The least direct gap lies at a point near k = (0.1, 0.1, 0). Here k is in the reciprocal axes of the conventional cell.", "At its size, the gap in r²SCAN+rVV10 is typically 20 to 40% too narrow, by our tests, and can be under half the real one."], "on_the_method": {"known_error": "On compounds with a large volume per atom in our tests, it missed measured formation enthalpies by 0.06 eV per atom and volumes by 1.7% on average. Its competing phases and elements may have used any of our builds. Put on one zero, their energies agreed within 0.13 meV per atom in nine of ten, but about one magnetic run in fifty ended in another state."}}, "run_times": {"relaxation_and_ground_state": ["The learned potential PET-MAD, first guess at the structure, which DFT may not use (20 atoms): 12 s on 4 vCPUs (Intel Xeon).", "r²SCAN+rVV10 single point (20 atoms, 16 k-points, spin-polarised): 19 s on 4 vCPUs (AMD EPYC).", "r²SCAN+rVV10 single point (20 atoms, 100 k-points): 16 s on 16 vCPUs (AMD EPYC).", "r²SCAN+rVV10 relaxation (20 atoms, 16 k-points, 8 steps): 12 s on 16 vCPUs (Intel Xeon).", "r²SCAN+rVV10 single point with band energies, 4 runs (20 atoms, 16 k-points): from 18 s (bands at 22 k-points) to 29 s (bands at 42 k-points) on 16 vCPUs, summing to 95 s.", "r²SCAN+rVV10 single point with band energies (20 atoms, 16 k-points, bands at 6 k-points): 26 s on 4 vCPUs (AMD EPYC).", "Together these used 37 vCPU-minutes."]}}